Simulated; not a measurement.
{"formula": "Cu2MnGeS4", "space_group": "Pmn2_1", "property": "surface energy and band edges", "of": {"face": "(0 1 0)", "termination": "2 S, with 2 Cu at 0.09 Å beneath it as cut"}, "method": {"name": "r²SCAN on a slab, with HSE06 for the band edges that are marked so", "program": "dft", "known_error": "Magnets with a gap are untested, and on ten faces of other crystals ionisation energies were on average 0.8 eV too low in r²SCAN and 0.4 eV off in HSE06, and up to 1.7 and 1.1 too low."}, "notes": ["The slab was started in the crystal's magnetic order, and no other was tried at the face.", "The moments are sizes, for each element's outermost atoms, however deep those lie. Each is within a sphere whose radius is about 0.4 of its atom's shortest bond, so a change in that bond at the face changes the value by that alone.", "The cut breaks 8.5 Cu–S (2.31 Å) bonds per nm², for the two new faces together.", "The slab's atoms weren't shaken in DFT, so any distortion that orders the orbitals at the face may have been missed. In our tests with a U on six faces whose ions have a choice of orbitals, shaking lowered two surface energies, by 12 and 23%.", "The slab is bare and stoichiometric. A learned potential (PET-OMat) chose its cut and starting positions, from which r²SCAN relaxed it, with its middle held. A reconstruction may have been missed.", "The remaining notes are on the crystal's structure and ground state.", "r²SCAN can choose the wrong magnetic order, or give one to a crystal that really has none."], "caution": "The crystal's structure or ground state is in some doubt; see the notes after the results.", "structure": {"cell": {"a": 7.569, "b": 6.468, "c": 6.216}, "sites": [["Cu", "4b", 0.2495, 0.1734, 0], ["Mn", "2a", 0, 0.3398, 0.4939], ["Ge", "2a", 0, 0.6732, 0.9934], ["S", "2a", 0, 0.3432, 0.8822], ["S", "2a", 0, 0.6865, 0.3552], ["S", "4b", 0.2385, 0.8403, 0.8668]], "relaxed_in": "r²SCAN", "starting_structure": "a calculated one from the Materials Project", "slab": {"atoms": 96, "thickness_A": 19.4, "surface_cell": {"a": 9.79, "b": 9.79, "gamma": 78.8}}}, "values": {"surface_energy_J_per_m2": 0.26, "ionisation_energy_eV": 5.27, "electron_affinity_eV": 4.13, "ionisation_energy_hse06_eV": 5.86, "electron_affinity_hse06_eV": 3.8, "gap_at_face_eV": 1.14, "tensile_surface_stress_averaged_over_directions_N_per_m": 0.1, "outer_atoms_move_out_from_slab_middle_A": {"S": 0.06}, "moment_within_spheres_of_topmost_atoms_μB": {"Mn": 4.16}, "their_moment_within_spheres_in_the_crystal_μB": {"Mn": 4.15}}, "ground_state": {"method": "r²SCAN", "program": "dft", "energy_above_hull_meV_per_atom": 0, "magnetic_order": "antiferromagnetic"}, "notes_on_the_results": {"notes": ["The remaining notes are on the crystal's structure and ground state.", "Without a U, the gap in r²SCAN of a compound with moments on an open d shell can be several times too narrow."]}, "run_times": {"this_property": ["The learned potential PET-OMat, first guess at the structure, which DFT may not use (32 atoms): 8 s on 4 vCPUs (AMD EPYC).", "The learned potential PET-OMat, screening and relaxations of candidate slabs, 5 runs: from 8 s (at most 96 atoms) to 6.4 min (at most 175 atoms, 6 faces) on 16 vCPUs (AMD EPYC), summing to 14 min.", "r²SCAN relaxation in a fixed cell, 6 runs (spin-polarised, cell with vacuum): from 47 s (64 atoms, 4 k-points, 4 steps) to 4.8 min (192 atoms, 2 k-points, 5 steps) on 16 vCPUs (AMD EPYC), summing to 15 min.", "r²SCAN single point, 12 runs (spin-polarised): from 24 s (32 atoms, 20 k-points) to 8.0 min (192 atoms, 4 k-points, cell with vacuum) on 16 vCPUs (AMD EPYC), summing to 29 min.", "r²SCAN single point with band energies, 4 runs (spin-polarised): from 17 s (32 atoms, 16 k-points, bands at 1 k-point) to 33 min (192 atoms, 4 k-points, bands at 14 k-points, cell with vacuum) on 16 vCPUs (AMD EPYC), summing to 58 min.", "HSE06 single point with band energies (32 atoms, 16 k-points, bands at 1 k-point, spin-polarised): 99 s on 32 vCPUs (AMD EPYC).", "HSE06 single point, 3 runs (spin-polarised, cell with vacuum): from 69 min (128 atoms, 1 k-point) to 3.1 h (96 atoms, 4 k-points) on 32 vCPUs, summing to 5.9 h.", "Together these used 222 vCPU-hours.", "These runs were for 3 cuts of its faces together."]}}